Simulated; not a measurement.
{"formula": "CuMnO3", "space_group": "P-1", "property": "magnetic ground state among collinear orders", "method": {"name": "r²SCAN+U (U = 1.7 eV on Mn)", "program": "dft", "known_error": "On oxides and halides with a U in our tests, it told rightly whether a magnet has a net moment or is an antiferromagnet in 158 of 184, missed measured ordered moments by 0.3 μB on average, and gave an order to 10 of 11 that really have none. Its competing phases and elements may have used any of our builds. Put on one zero, their energies agreed within 0.13 meV per atom in nine of ten, but about one magnetic run in fifty ended in another state."}, "notes": ["The moments are spins alone, and a site's is that within a sphere whose radius is about 0.4 of its atom's shortest bond.", "A label such as O3 counts that element's sites, in the structure's order.", "r²SCAN binds monovalent Cu in oxides too weakly against divalent Cu and the metal, by about 0.1 eV for each Cu atom in our test against measurement. So it makes Cu₂O unstable against CuO and Cu, though the real one is stable."], "caution": "Some of these results are doubtful; see the notes after them.", "structure": {"cell": {"a": 4.806, "b": 4.93, "c": 5.175, "alpha": 65.58, "beta": 88.4, "gamma": 62.39}, "sites": [["Cu", "2i", 0.141, 0.2243, 0.4364], ["Mn", "2i", 0.3421, 0.8131, 0.0248], ["O", "2i", 0.0477, 0.002, 0.2417], ["O", "2i", 0.2947, 0.255, 0.7754], ["O", "2i", 0.4185, 0.3628, 0.2213]], "relaxed_in": "r²SCAN+U (U = 1.7 eV on Mn)", "starting_structure": "a calculated one from the Materials Project"}, "values": {"magnetic_order": "ferrimagnetic", "kind_of_order_is_decided_in_this_method": true, "net_moment_μB_per_formula_unit": 2.0, "magnetisation_T": 0.48, "site_moments_μB": {"Cu": -0.66, "Mn": 2.6, "O3": -0.09, "O2": -0.09, "O1": -0.16}, "list_of_orders_from_another_structure_or_filling": [{"order": "parallel spins on Mn with Cu opposed", "energy_meV_per_magnetic_atom": 0}, {"order": "spins opposed in none of the Mn–Mn pairs at 2.87 Å and all at 4.24 Å", "energy_meV_per_magnetic_atom": 68}, {"order": "spins opposed in 1/3 of the Mn–Mn pairs at 2.87 Å and all at 4.24 Å", "energy_meV_per_magnetic_atom": 70}, {"order": "spins opposed in 2/3 of the Mn–Mn pairs at 2.87 Å and none at 4.24 Å", "energy_meV_per_magnetic_atom": 75}, {"order": "spins opposed in all of the Mn–Mn pairs at 2.87 Å and none at 4.24 Å", "energy_meV_per_magnetic_atom": 80}]}, "ground_state": {"method": "r²SCAN+U", "program": "dft", "energy_above_hull_meV_per_atom": 11}, "notes_on_the_results": {"notes": ["By their coarse meshes of k-points, the list's energies can be several meV off.", "The runs in the list of orders had another structure, spin state or filling of the orbitals than the ground state, so their energies don't measure the coupling of its spins.", "The crystal's relaxation began in space group R-3 with 10 atoms in the primitive cell, and didn't keep that symmetry.", "Spins are opposed in all of the Cu–Mn pairs at 2.75 Å and in none of the Cu–Cu pairs at 2.77 Å. The pairs that O bridges at over 140° are Cu–O–Mn at 3.68 Å (143°), all opposed.", "This is the lowest state found from 21 collinear starts. The list's distances and energies, per Cu or Mn atom, are from rougher runs with fewer k-points, on the structure to which parallel spins first relaxed. With the two compared states relaxed and with the full k-points, the best other state whose large spins aren't parallel (spins opposed in 1/3 of the pairs at 2.87 Å and all at 4.24 Å) lies 17.7 meV per Cu or Mn atom higher. The gap depends on the magnetic order: on the k-points of the final runs in r²SCAN+U, an order with opposed spins at +17.7 meV per Cu or Mn atom has a gap about 0.5 eV wider than the given order's. The list leaves out further states, from +79 up.", "Parallel spins gain 55 meV per Cu or Mn atom on leaving the crystal's symmetry, under which the electrons share a degenerate level's orbitals equally. That comes from filling some of those orbitals rather than others, together with the distortion, and mostly from the filling if the atoms hardly move.", "The electrons with a U may settle in several states, and this is the lowest that a search found in this cell.", "The crystal has moments on Cu, which has no U, and in our tests on such compounds so narrow a gap in r²SCAN+U was typically a seventh of HSE06's."]}}